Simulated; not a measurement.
{"formula": "C4H6O4Zn", "space_group": "P2_1/c", "property": "electric field gradients and quadrupole couplings", "method": {"name": "r²SCAN+rVV10", "program": "dft", "known_error": "In our tests on 74 crystals, 83 quadrupole couplings of various elements lay typically 10% from the measured ones, and within 25% four times in five, though small ones can be far off."}, "notes": ["The gradients are for atoms at rest. Vzz is the tensor's principal value of largest size. A coupling is the size of eQVzz/h, for the isotope's tabulated quadrupole moment Q (Stone, IAEA, INDC(NDS)-0833, 2021). A site's number counts its element's sites in the structure's order.", "Our tests had no ²H. Where water or a CH₃, NH₃ or NH₄ group turns, a measured coupling is an average, and can be far smaller.", "The remaining notes are on the crystal's structure and ground state.", "The gap in r²SCAN+rVV10 is typically 20 to 30% too narrow, by our tests."], "caution": "Some of these results are doubtful; see the notes after them.", "values": {"sites": {"Zn": {"Vzz_1e21_V_per_m2": 2.02, "asymmetry": 0.78, "Vzz_axis": "at 64° to its shortest bond (to O)", "isotope": "67Zn", "quadrupole_coupling_size_MHz": 5.95, "highest_NQR_line_MHz": 1.63}, "H1": {"Vzz_1e21_V_per_m2": 2.68, "asymmetry": 0.03, "isotope": "2H", "quadrupole_coupling_size_MHz": 0.185, "highest_NQR_line_MHz": 0.14}, "H2": {"Vzz_1e21_V_per_m2": 2.83, "asymmetry": 0.03, "isotope": "2H", "quadrupole_coupling_size_MHz": 0.196, "highest_NQR_line_MHz": 0.148}, "H3": {"Vzz_1e21_V_per_m2": 2.8, "asymmetry": 0.06, "isotope": "2H", "quadrupole_coupling_size_MHz": 0.193, "highest_NQR_line_MHz": 0.148}, "H4": {"Vzz_1e21_V_per_m2": 2.75, "asymmetry": 0.04, "isotope": "2H", "quadrupole_coupling_size_MHz": 0.19, "highest_NQR_line_MHz": 0.144}, "H5": {"Vzz_1e21_V_per_m2": 2.78, "asymmetry": 0.05, "isotope": "2H", "quadrupole_coupling_size_MHz": 0.192, "highest_NQR_line_MHz": 0.146}, "H6": {"Vzz_1e21_V_per_m2": 2.72, "asymmetry": 0.04, "isotope": "2H", "quadrupole_coupling_size_MHz": 0.188, "highest_NQR_line_MHz": 0.143}, "C1": {"Vzz_1e21_V_per_m2": 1.03, "asymmetry": 0.55}, "C2": {"Vzz_1e21_V_per_m2": 4.24, "asymmetry": 0.51}, "C3": {"Vzz_1e21_V_per_m2": 4.25, "asymmetry": 0.51}, "C4": {"Vzz_1e21_V_per_m2": 1.07, "asymmetry": 0.65}, "O1": {"Vzz_1e21_V_per_m2": -11.1, "asymmetry": 0.88, "isotope": "17O", "quadrupole_coupling_size_MHz": 6.88, "highest_NQR_line_MHz": 1.86}, "O2": {"Vzz_1e21_V_per_m2": -11.8, "asymmetry": 0.84, "isotope": "17O", "quadrupole_coupling_size_MHz": 7.32, "highest_NQR_line_MHz": 1.99}, "O3": {"Vzz_1e21_V_per_m2": 10.6, "asymmetry": 0.97, "isotope": "17O", "quadrupole_coupling_size_MHz": 6.58, "highest_NQR_line_MHz": 1.75}, "O4": {"Vzz_1e21_V_per_m2": -10.4, "asymmetry": 0.87, "isotope": "17O", "quadrupole_coupling_size_MHz": 6.42, "highest_NQR_line_MHz": 1.73}}}, "structure": {"cell": {"a": 14.358, "b": 4.753, "c": 8.945, "beta": 102.69}, "sites": [["Zn", "4e", 0.2499, 0.1752, 0.319], ["H", "4e", 0.0141, 0.6638, 0.8467], ["H", "4e", 0.0608, 0.6618, 0.5207], ["H", "4e", 0.1068, 0.5016, 0.9837], ["H", "4e", 0.3797, 0.8066, 0.6548], ["H", "4e", 0.4271, -0.0541, 0.2943], ["H", "4e", 0.4842, 0.6191, 0.6378], ["C", "4e", 0.0794, 0.7015, 0.9338], ["C", "4e", 0.1501, 0.6509, 0.3606], ["C", "4e", 0.3525, 0.106, 0.0758], ["C", "4e", 0.4164, 0.6034, 0.6727], ["O", "4e", 0.1358, 0.1079, 0.829], ["O", "4e", 0.2218, 0.7232, 0.8317], ["O", "4e", 0.2799, 0.2055, 0.1167], ["O", "4e", 0.3688, 0.1743, 0.9472]], "relaxed_in": "r²SCAN+rVV10", "starting_structure": "a measured one from the Crystallography Open Database"}, "ground_state": {"method": "r²SCAN+rVV10", "program": "dft", "energy_above_hull_meV_per_atom": 104, "magnetic_order": "none"}, "notes_on_the_results": {"notes": ["Where the asymmetry is near 1, Vzz's sign and axis say little.", "The remaining notes are on the crystal's structure and ground state.", "Its volume ends 10% smaller than in the measured structure from which it began. The calculation leaves out thermal and zero-point expansion."]}, "run_times": {"this_property": ["r²SCAN+rVV10 single point with electric field gradients (60 atoms, 80 k-points): 22 s on 16 vCPUs (AMD EPYC)."]}}